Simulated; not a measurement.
{"formula": "YPdAl", "space_group": "Pbcm", "property": "orbital make-up of the electronic states", "method": {"name": "r²SCAN, with Löwdin's projections of the states", "program": "our DFT code", "known_error": "In our tests on 61 crystals, our DFT code and VASP agreed within 0.05 eV on a centre and 1 point on a share nine times in ten, but another choice of orbitals often changes a share by 10 to 60% of itself, and typically moves a centre by 0.1 eV, or by 0.3 for an early metal's d and 0.7 for a metal's p."}, "notes": ["Our DFT code projects the states on free atoms' orbitals, made orthogonal by Löwdin's method, and our own script averages over energy, so counts and shares are approximate.", "A shell's centre is the mean energy of the middle 80% of its filled states, over all its element's atoms, and its marks are the means around their 10% and 90% points. Its count includes its share of the bonds, so a formally empty shell has one too.", "Energies are from the Fermi level, and states are counted down to −12 eV, or −17 for Y 4d and Al 3p. A shell may have gaps between its marks, so its centre is a mean and needn't be a level. Weight in a distant band can pull a mark far out, and the centre too.", "Densities of states are of both spins, and are converged to about 5%, except beside narrow peaks and in dips. Those at the Fermi level are averaged over about 0.1 eV, so beside a steep edge they take in its tail.", "The rest of the states lies in shells that aren't named, such as most elements' outer s, or in no orbital, as between the atoms. Most metals' empty p shells aren't projected on, so their neighbours' counts and shares take in part of that weight.", "The d shell of Y is wide enough to take in part of the neighbours' states, so its weight in the filled states and at the Fermi level can be too high."], "caution": "The crystal's structure or ground state is in some doubt; see the notes after the results.", "structure": {"cell": {"a": 5.496, "b": 7.925, "c": 5.486}, "sites": [["Y", "4d", 0.1494, 0.102, 0.25], ["Pd", "4d", 0.3594, 0.4617, 0.25], ["Al", "4c", 0.6425, 0.25, 0]], "relaxed_in": "r²SCAN", "starting_structure": "a calculated one from the Alexandria database"}, "values": {"filled_shells": {"Y 4d": {"electrons_per_atom": 2.0, "centre_eV": -2.16, "lower_mark_eV": -5.3, "upper_mark_eV": -0.3}, "Pd 4d": {"electrons_per_atom": 9.3, "centre_eV": -3.75, "lower_mark_eV": -4.8, "upper_mark_eV": -2.6}, "Al 3p": {"electrons_per_atom": 2.3, "centre_eV": -2.87, "lower_mark_eV": -6.0, "upper_mark_eV": -0.5}}, "states_at_the_fermi_level_per_eV_per_atom": 0.66, "mean_states_per_eV_per_atom_in_ranges_from_the_fermi_level": {"−1.5 to 0 eV": 0.49, "−0.3 to 0 eV": 0.56, "0 to 0.3 eV": 0.61, "0 to 1.5 eV": 0.63}, "shares_at_the_fermi_level_percent": {"Y 4d": 47, "Al 3p": 28, "Pd 4d": 9, "the rest": 16}, "states_at_the_fermi_level_per_eV_per_atom_of_its_element": {"Y 4d": 0.94, "Pd 4d": 0.17, "Al 3p": 0.55}}, "ground_state": {"method": "r²SCAN", "program": "our DFT code", "energy_above_hull_meV_per_atom": 34, "magnetic_order": "none"}, "notes_on_the_results": {"notes": ["Within 1.5 eV of the Fermi level the density of states, per eV and atom and averaged over about 0.1 eV, is highest (0.96) at +1.30 eV. Within 1.5 eV of the Fermi level it is lowest (0.31) at −1.35 eV.", "The remaining notes are on the crystal's structure and ground state.", "The crystal lies 34 meV per atom above another structure of this formula, one from the Materials Project in space group Pnma."]}, "run_times": {"this_property": ["Our DFT code, r²SCAN single point with density of states (12 atoms, 245 k-points, 1,296-point k-mesh for the density of states): 48 s on 16 vCPUs (Intel Xeon)."]}}